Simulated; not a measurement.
{"formula": "Ti6AuSn", "space_group": "Pm-3", "property": "Mössbauer parameters", "of": {"nucleus": "197Au"}, "method": {"name": "r²SCAN", "program": "dft", "known_error": "Those of linear gold(I) were 11 to 38% too small, and those of square-planar gold(III) up to 1.9 mm/s off, most of all where the measured one is near zero. These runs use the DFT code's usual PAW data, as the ground state did."}, "notes": ["The hyperfine field rests on the calculated magnetic order, leaves out its orbital and dipolar parts, which can be as large, and isn't given as a value. It has hardly been tested at this nucleus, and may be several times off.", "Spin–orbit coupling is left out, which can move the gradients at and beside Au and Sn. In our tests it moved some heavy elements' by next to nothing, and Bi's in Bi₂Se₃ by over half.", "The gradients are those of the magnetic state, whose order, uneven filling of the orbitals or slight distortion can give a site a gradient or an asymmetry that the structure's symmetry forbids.", "The line was fitted to shifts from −1.47 to +2.45 mm/s, so one outside that range may be further off."], "caution": "The crystal's structure or ground state is in some doubt; see the notes after the results.", "values": {"sites": {"Au": {"isomer_shift_mm_per_s": null, "quadrupole_splitting_mm_per_s": 0.01, "Vzz_1e21_V_per_m2": 0.119, "asymmetry": 0.22, "Vzz_axis": "along ⟨100⟩", "contact_hyperfine_field_T": null}}}, "structure": {"cell": {"a": 5.153}, "sites": [["Ti", "6f", 0.2431, 0, 0.5], ["Au", "1a", 0, 0, 0], ["Sn", "1b", 0.5, 0.5, 0.5]], "relaxed_in": "r²SCAN", "starting_structure": "a calculated one from the Open Quantum Materials Database"}, "ground_state": {"method": "r²SCAN", "program": "dft", "energy_above_hull_meV_per_atom": 10, "magnetic_order": "antiferromagnetic"}, "notes_on_the_results": {"notes": ["The parameters are for atoms at rest. Velocities are for the γ ray of 77.3 keV. The splitting has the sign of eQVzz, for the ground level's tabulated quadrupole moment Q of +547 mb (Stone, IAEA, INDC(NDS)-0833, 2021).", "At Au the isomer shift comes out as +5.57 mm/s.", "At Au the calculation gives a contact hyperfine field of zero.", "By Löwdin's projections in the DFT code, Au's d orbitals hold 9.44 electrons, and dxy + dx²−y² − (dxz + dyz)/2 − dz² is 0.00, with z along the axis of Vzz. These counts move charge from anions to cations, so they compare only between sites with like neighbours, and to about 0.03 electron. A positive imbalance makes Vzz more positive, but uneven p orbitals, which aren't counted, often outweigh it.", "The isomer shift is against a source in Pt, from the density at the nucleus by a straight line that is fitted to the measured shifts of 12 sites. It misses those by nearly a fifth of their range, so the shift isn't given as a value.", "The structure's symmetry would allow no gradient at Au, but the magnetic order, or a distortion too slight to be shown, breaks that symmetry.", "The remaining notes are on the crystal's structure and ground state.", "Only some starts reach its moments, and DFT often gives such a metal moments that the real one lacks, so this one's may not be real.", "In its magnetic order, a distortion strains the crystal by up to 0.2%, which is averaged out in the structure that is given."]}, "run_times": {"this_property": ["r²SCAN single point with electric field gradients (16 atoms, 700 k-points, spin-polarised): 1.8 min on 16 vCPUs (Intel Xeon).", "r²SCAN single point with electric field gradients on a coarser k-mesh as a check (16 atoms, 320 k-points, spin-polarised): 1.9 min on 16 vCPUs (Intel Xeon).", "r²SCAN single point (16 atoms, 432 k-points, spin-polarised): 83 s on 16 vCPUs (AMD EPYC).", "Together these used 80 vCPU-minutes."]}}